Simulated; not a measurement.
{"property": "binding of a point defect to a dislocation", "host": "SiC", "host_structure": "zinc-blende", "dislocation": "Lomer edge dislocation", "burgers_vector": "1/2⟨110⟩, 3.08 Å long", "line": "⟨110⟩", "glide_plane": "{001}", "core": "C core", "form": "5/7 ring (rings as seen along the line)", "defect": "Fe in place of Si", "series": ["Substitutes for Si, and its vacancy, at the Lomer edge dislocation (C core) in 3C-SiC, by defect", "Fe in place of Si at the dislocations of 3C-SiC, by dislocation"], "definition": "The defect's energy in the perfect crystal less that at its best place found at the core, each over the same cell without it, so that a positive value means attraction. The defect is defined by the atoms added and removed, and may take any shape. The main value has the Fermi level at the middle of each method's own gap, and on each side the charge that HSE06 makes stable there, among those found. The cores' own bands keep their filling.", "cell": "A periodic cell of 560 atoms, 12.3 Å long along the line, has two straight dislocations of opposite sign. Each lies 15 Å from the nearest other, and the cell was strained to cancel its mean stress, except along the line. The two cores are chemically unlike. One dislocation takes the defect.", "method": "Plane-wave PAW DFT in our DFT code, at 0 K, with no vibrations or spin–orbit coupling. Every run has a cutoff of 330 eV (the middle of its fade, and below the program's default for many elements) and Gaussian smearing of 0.01 eV. r²SCAN relaxed the structures, at its own lattice. The values in HSE06 and a dielectric-dependent r²SCAN hybrid (15.3% exact exchange, which is 1/ε∞ in r²SCAN) are single points on those. Each supercell's energy follows our DFT code's search for lower electronic states, magnetic ones included. The reference is a perfect supercell of 576 atoms with the same length along the line. Forces are under 0.02 eV/Å, at the k-point (¼, ¼, ¼). Charged cells have Kumagai and Oba's correction, with r²SCAN's static permittivity (a mean of 9.8), and the two cells are aligned by the potential at the atoms farthest from the cores. A charge counts only where our own test finds its carriers bound to the defect, and not spread through the cell or along a core. A carrier that only a hybrid's own relaxation would trap is missed.", "search": "At the core the learned potential PET-OMat made 55 relaxations, from unlike sites and from random leaps. At each charge of the main search another learned potential relaxed 33 starts. DFT relaxed 19 structures: the lowest of those and some sites picked for their strain or bonding, and at other charges its own lowest and some with a bond opened. The perfect crystal was searched likewise, with 5 in DFT.", "known_errors": "This kind of calculation missed its small check against measurements. In Si, r²SCAN binds neutral O 44% and neutral B 90% more strongly than measured, and neutral Au 53% more weakly, though measurements average over sites. A weaker check of sites, mostly against images of nitride alloys, passed with 9 of 10: in eight cases in GaN, AlN and diamond (four from one experiment) r²SCAN puts the solute on the observed side of the core, as its size alone would, and in GaN it picks the dislocation that gathers more Al, but not the one that gathers more Mg. Binding energies in other hosts, and the charge levels, are unchecked. In 15 repeats, a cell with 1.8 times the atoms changed r²SCAN's binding by 0.025 eV (3%) on average, and by up to 0.08 eV (20%) for a charged dopant in GaAs. In 5, a longer line changed it by 0.016 eV (1%) on average. In 29 random cases, two searches from different seeds, one twice as wide and neither with exchanges of atoms, gave main values within 0.05 eV in 25. For a vacancy and an interstitial in SiC they differed by 0.6 and 0.7 eV (19 and 66%). In 6 cases the energy at some charge differed by over 0.1 eV, so the other charges and the levels are less sure. On 67 bindings in 14 semiconductors, r²SCAN in VASP differed by 0.024 eV (2%) on average, and at most by 0.18 eV (43%), for Cu in InP. That leaves out five in which VASP ended in another spin state, and those in which it gave no value. In 58 tests of r²SCAN, PBEsol and RPBE on small cells, these settings gave forces within 0.5% of those at 600 eV with the default cores.", "doubts": ["Some of these results are doubtful; see the notes after them."], "charge": {"at_the_core": -1, "in_the_perfect_crystal": -1}, "binding_energy_eV": {"r²SCAN": 1.41, "HSE06": 1.5, "dielectric-dependent r²SCAN hybrid": 1.55}, "by_charge": {"+2": {"r²SCAN at the core": "4 C at 1.84–1.95 Å, 2.0 μB, but not stable while the clean core is neutral, so the core itself may hold these carriers", "r²SCAN in the perfect crystal": "4 C at 1.88–1.89 Å, 2.0 μB"}, "+1": {"r²SCAN at the core": "4 C at 1.86–1.98 Å, 3.0 μB", "r²SCAN in the perfect crystal": "4 C at 1.88–1.89 Å, 1.0 μB", "binding_eV": {"r²SCAN": 1.08, "HSE06": 1.31}}, "0": {"r²SCAN at the core": "4 C at 2.03–2.16 Å, 4.0 μB", "r²SCAN in the perfect crystal": "4 C at 1.97 Å, 4.0 μB", "binding_eV": {"HSE06": 1.21}}, "−1": {"r²SCAN at the core": "4 C at 2.07–2.18 Å, 5.0 μB", "r²SCAN in the perfect crystal": "4 C at 2.00 Å, 5.0 μB", "binding_eV": {"r²SCAN": 1.41, "HSE06": 1.5}}, "−2": {"r²SCAN at the core": "4 C at 2.10–2.22 Å, 4.0 μB, but not stable while the clean core is neutral, so the core itself may hold these carriers", "r²SCAN in the perfect crystal": "leaves electrons in a band"}}, "charge_levels": {"about": "Transitions between the charges that count, in eV above the perfect crystal's valence edge, so with no shallow, hydrogen-like ones. HSE06 has only the charges that r²SCAN makes stable, or nearly so, in or near its gap, at the core or in the crystal. The core's are given only within the window in which the clean core stays neutral, as judged by the clean array's bands and by opening a bond to trap two carriers.", "HSE06": {"crystal's_gap": 2.23, "in_the_perfect_crystal": {"+2/+1": 0.12, "+1/0": 0.57, "0/−1": 0.97}, "window": [0.34, 2.18], "at_the_core": {"+1/0": 0.67, "0/−1": 0.68}, "binding_eV_with_the_Fermi_level_at_the_window's_ends": [1.31, 1.5]}}, "by_place": {"about": "r²SCAN's binding at each unlike place that it relaxed, with the charge 0 there and in the perfect crystal. ", "columns": ["x from the core's middle (Å)", "y", "the clean site's volume (% over the crystal's)", "nearest atoms", "binding (eV)"], "rows": [[0.0, -3.1, 19.8, "4 C at 2.03–2.16 Å"], [2.1, -1.0, 8.5, "4 C at 1.95–2.13 Å"], [1.4, 1.4, -6.4, "4 C at 1.87–1.96 Å, with 2 μB, for 4 in the crystal"], [7.6, 5.4, 0.0, "4 C at 1.93–1.99 Å", 0.17, "between the dislocations"], [0.0, 3.7, -10.2, "4 C at 1.88 Å"]]}, "structures_in_r²SCAN": {"about": "Of the main states. Atoms are given in Å from the guest, with z along the line, and at the core y normal to {001}. The crystal's nearest neighbours are 1.89 Å apart. A Löwdin charge depends on its basis, and suits only a comparison of the two places.", "clean_core": {"period_ang": 3.08, "in_6.16_ang_of_line": {"rings_of_3_4_5_or_7_atoms": {"5": 4, "7": 4}, "atoms_without_their_four_usual_neighbours": {"C bonded to 1 C and 3 Si": 4}}, "shortest_and_longest_bonds_ang": {"Si–C": [1.79, 2.07], "C–C": [1.64, 1.64]}, "least_and_greatest_bond_angle_deg": [92, 129]}, "at_the_core": {"ang_from_the_core's_middle": 3.1, "side": "away from the extra half-plane (stretched)", "clean_site's_Voronoi_volume_percent_over_the_crystal's": 19.8, "clean_site's_neighbours": {"C": 4}, "electron's_potential_energy_at_the_clean_site_over_the_far_atoms'_eV": -0.91, "nearest_atoms": "4 C at 2.07–2.18 Å", "ang_off_its_site": 0.08, "host_atoms_that_moved_over_0.3_bonds": 0, "Lowdin_charge_e": 1.39, "moment_added_to_the_cell_muB": 5.0, "guest's_Hirshfeld_moment_muB": 3.83, "charge_correction_eV": 0.08, "atoms": ["Fe 0.00 0.00 0.00", "C 0.00 -1.31 1.60", "C 0.00 -1.31 -1.60", "C 1.91 1.05 0.00", "C -1.91 1.05 0.00", "Si 0.00 -0.09 3.06", "Si 0.00 -0.09 -3.06", "Si -1.57 -2.42 1.54", "Si 1.57 -2.42 -1.54", "Si -1.57 -2.42 -1.54", "Si 1.57 -2.42 1.54", "Si -2.02 2.10 1.53", "Si 2.02 2.10 -1.53", "Si -2.02 2.10 -1.53", "Si 2.02 2.10 1.53", "Si 3.31 -0.19 0.00", "Si -3.31 -0.19 0.00"]}, "in_the_perfect_crystal": {"nearest_atoms": "4 C at 2.00 Å", "ang_off_its_site": 0.0, "host_atoms_that_moved_over_0.3_bonds": 0, "Lowdin_charge_e": 1.36, "moment_added_to_the_cell_muB": 5.0, "guest's_Hirshfeld_moment_muB": 3.64, "charge_correction_eV": 0.09, "atoms": ["Fe 0.00 0.00 0.00", "C 0.94 -0.67 -1.63", "C 0.94 -0.67 1.63", "C -1.89 -0.67 0.00", "C 0.00 2.00 0.00", "Si 0.01 -0.01 3.08", "Si 0.01 -0.01 -3.08", "Si -1.79 -2.51 0.00", "Si -2.67 -0.01 -1.53", "Si -2.67 -0.01 1.53", "Si -0.88 2.52 1.53", "Si -0.88 2.52 -1.53", "Si 1.77 2.52 0.00", "Si 0.90 -2.51 1.55", "Si 0.90 -2.51 -1.55", "Si 2.67 -0.01 -1.55", "Si 2.67 -0.01 1.55"]}}, "notes_on_the_results": {"doubts": ["So whatever happens over about 5 Å from a core may owe more to the cell than to a lone dislocation."]}, "run_times": ["r²SCAN relaxation of the host alone in the dipole's cell, with a search for lower electronic states, in our DFT code (560 atoms): 261 s on 16 vCPUs (AMD EPYC).", "a search of a defect's sites and shapes, with the learned potential PET-OMat, 2 runs (560 to 576 atoms): 178 s each on 16 vCPUs (Intel Xeon).", "r²SCAN relaxation of the defect in the dipole's cell, with a search for lower electronic states, in our DFT code, 19 runs (560 atoms): 30 to 74 s each on one H100.", "relaxations with a learned potential, and not DFT, 10 runs (560 to 576 atoms): 5 to 11 s each on one shared H100.", "HSE06 single point of the defect in the dipole's cell, with a search for lower electronic states, in our DFT code, 5 runs (560 atoms): 48 to 134 s each on one H100.", "HSE06 single point of the host alone in the dipole's cell, with a search for lower electronic states, in our DFT code (560 atoms): 32 s on one H100.", "r²SCAN relaxation of carriers that the clean core traps, in the dipole's cell, with a search for lower electronic states, in our DFT code, 2 runs (560 atoms): 290 to 336 s each on 16 vCPUs (AMD EPYC).", "dielectric-dependent r²SCAN hybrid single point of the defect in the dipole's cell, with a search for lower electronic states, in our DFT code (560 atoms): 127 s on one H100.", "dielectric-dependent r²SCAN hybrid single point of the host alone in the dipole's cell, with a search for lower electronic states, in our DFT code (560 atoms): 39 s on one H200.", "r²SCAN relaxation of the host alone in the perfect supercell, with a search for lower electronic states, in our DFT code (576 atoms): 245 s on 16 vCPUs (AMD EPYC).", "r²SCAN relaxation of the defect in the perfect supercell, with a search for lower electronic states, in our DFT code, 5 runs (576 atoms): 29 to 78 s each on one H100.", "HSE06 single point of the defect in the perfect supercell, with a search for lower electronic states, in our DFT code, 4 runs (576 atoms): 55 to 153 s each on one H100.", "HSE06 single point of the host alone in the perfect supercell, with a search for lower electronic states, in our DFT code (576 atoms): 29 s on one H200.", "dielectric-dependent r²SCAN hybrid single point of the defect in the perfect supercell, with a search for lower electronic states, in our DFT code (576 atoms): 94 s on one H100.", "dielectric-dependent r²SCAN hybrid single point of the host alone in the perfect supercell, with a search for lower electronic states, in our DFT code (576 atoms): 36 s on one H200."]}